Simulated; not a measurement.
{"formula": "KCoFe2Cl8", "space_group": "P1", "property": "magnetic ordering temperature, exchange couplings and magnons", "method": {"name": "r²SCAN+U+rVV10 (U = 2.3 eV on Co and 2.5 eV on Fe) fit to collinear orders' energies, with a classical Monte Carlo", "program": "The DFT code and UppASD 6.0.2", "known_error": "On oxides and fluorides with a U it was mostly too low, and came within a quarter of the measured ordering temperature for 7 of 9 in our first test but only 1 of 11 in a second, where it gave 0.1 to 2 times the measured one, and it was far too high for a ferromagnetic iodide."}, "notes": ["The couplings are from the energies of collinear orders, with the relaxed crystal held. 24 runs were made, in cells of up to 24 atoms. The k-meshes have 36 to 64 points.", "The Curie–Weiss temperature is much rougher than an ordering temperature, and can have the wrong sign where couplings compete.", "A coupling's neighbours are the number of such pairs that an atom of its first site has, on average.", "With a U the couplings and magnons may still be too strong. Classical spins order too low, which can hide that in the temperature.", "An element's sites are numbered as they come in the structure.", "The remaining notes are on the crystal's structure and ground state.", "In our tests on five chlorides and bromides, the gap in r²SCAN with a U was up to 1.5 eV too narrow.", "r²SCAN+U+rVV10 can choose the wrong magnetic order, or give one to a crystal that really has none.", "With a U, an order of the d orbitals can distort a crystal far more than it really does."], "caution": "Some of these results are doubtful; see the notes after them.", "structure": {"cell": {"a": 6.043, "b": 6.105, "c": 8.87, "alpha": 83.94, "beta": 84.5, "gamma": 70.5}, "sites": [["K", "1a", 0, 0, 0], ["Co", "1a", 0.0308, 0.9688, 0.4818], ["Fe", "1a", 0.3949, 0.3357, 0.2721], ["Fe", "1a", 0.6352, 0.57, 0.7019], ["Cl", "1a", 0.2426, 0.699, 0.7006], ["Cl", "1a", 0.2646, 0.2028, 0.5062], ["Cl", "1a", 0.278, 0.7459, 0.2854], ["Cl", "1a", 0.3737, 0.2475, 0.0345], ["Cl", "1a", 0.7358, 0.6359, 0.9178], ["Cl", "1a", 0.7531, 0.1827, 0.6923], ["Cl", "1a", 0.7794, 0.7228, 0.4936], ["Cl", "1a", 0.8077, 0.245, 0.2928]], "relaxed_in": "r²SCAN+U+rVV10 (U = 2.3 eV on Co and 2.5 eV on Fe)", "starting_structure": "a calculated one from the Alexandria database"}, "values": {"curie_temperature_K": 73, "mean_field_temperature_K": 182, "curie_weiss_temperature_K": -134, "model_keeps_the_order": true, "magnon_bandwidth_meV": 41, "mean_spins_with_what_they_induce_μB": {"Co": 3.0, "Fe1": 4.0, "Fe2": 5.0}, "chief_couplings": [{"pair": "Co–Fe1", "distance_Å": 3.87, "neighbours": 1, "spins": "opposed", "J_meV": -5.3}, {"pair": "Co–Fe1", "distance_Å": 4.24, "neighbours": 1, "spins": "opposed", "J_meV": -5.5}, {"pair": "Co–Fe1", "distance_Å": 4.28, "neighbours": 1, "spins": "opposed", "J_meV": -6.5}, {"pair": "Co–Fe2", "distance_Å": 4.18, "neighbours": 1, "spins": "opposed", "J_meV": -17.6}, {"pair": "Co–Fe2", "distance_Å": 4.18, "neighbours": 1, "spins": "opposed", "J_meV": -13.8}, {"pair": "Co–Fe2", "distance_Å": 4.21, "neighbours": 1, "spins": "opposed", "J_meV": -12.5}]}, "ground_state": {"method": "r²SCAN+U+rVV10", "program": "dft", "energy_above_hull_meV_per_atom": 75, "magnetic_order": "ferrimagnetic"}, "notes_on_the_results": {"notes": ["They are fitted to E = −Σ J e·e over pairs of unit vectors, so a positive J favours parallel spins. There are 8 couplings, out to 5.3 Å, which take in those of longer bonds. Of the couplings, 2 are too small to tell from none, and taken as none. The fit misses the energies by 0.49 meV per spin, where those energies span 41 meV per spin. So large a misfit could hide weak couplings that matter, so the results are rough.", "All of one atom's couplings add up to: Co +61.2, Fe1 +17.3, Fe2 +43.9 meV. In such a sum each counts as positive where it favours this order. In the model, parallel spins lie 41 meV per spin above this order, with the structure held.", "In the model this order is stable against every small turn, so no spiral, canting or other order lies lower.", "In one direction its order has next to no stiffness, since its layers or chains are hardly coupled or since couplings cancel, and a lone layer or chain of such spins never quite orders. So the Monte Carlo's figure is only an estimate: the temperature at which the order spreads across the finite sample that was simulated, or across one of its layers. Whether and where the real crystal orders would depend on its anisotropy and on quantum fluctuations, which are left out. In a ferrimagnet the Curie–Weiss temperature describes only the susceptibility far above the transition, and says little about the transition itself.", "The magnons are from linear spin-wave theory without anisotropy, and some spins twist almost freely, at least in one direction, so no stiffness is given for the long waves.", "With the same couplings, quantum spins that all had one S would have mean-field and Curie–Weiss temperatures (S + 1)/S times as large as these classical ones. But the model's moments differ in size, and if the real spins do too, no such factor holds.", "The remaining notes are on the crystal's structure and ground state.", "The crystal's relaxation began in space group C2/m with 12 atoms in the primitive cell, and didn't keep that symmetry."]}, "run_times": {"this_property": ["r²SCAN+U+rVV10 single point, 24 runs (spin-polarised): from 16 s (12 atoms, 64 k-points) to 2.1 min (24 atoms, 36 k-points) on 16 vCPUs, summing to 26 min.", "UppASD, classical Heisenberg Monte Carlo temperature scan with the model's ground state and spin waves (3 spins and 6 couplings per cell, supercells of some thousands of spins): 27 s on 16 vCPUs (AMD EPYC).", "Together these used 7.2 vCPU-hours."]}}